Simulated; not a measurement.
{"formula": "AgZnVO4", "space_group": "I-4", "property": "quasiparticle band gap", "method": {"name": "G₀W₀ from r²SCAN with the DFT code's correction for the incomplete basis and the self-energy's off-diagonal terms, without phonons or spin–orbit coupling, but for the values that name the coupling", "program": "The DFT code, with the basis correction and the off-diagonal terms from", "known_error": "In our tests on 28 compounds of Ti, V or Cr, G₀W₀ from r²SCAN with the basis correction and the self-energy's diagonal alone missed 9 measured band gaps by 0.3 eV on average (by 6% in the median) and by 0.9 at worst, and was too wide in 7 and too narrow in 2. It lay from 0.27 eV below to 2.61 eV above the 19 measured optical gaps, which excitons can lower, and differed from them by 32% in the median. Spin–orbit coupling was included in 24 of those tests. This record also has the off-diagonal terms, which usually narrow the gaps of Zn's oxides. With them, we have no test against measurement on like compounds."}, "notes": ["For the gap with spin–orbit coupling, each band edge is moved as the coupling moves it in r²SCAN.", "Excitons absorb light below this gap: by some tens of meV in a covalent semiconductor, by up to several tenths of an eV in an oxide, and by 1 to 4 eV where molecular ions or separate groups, such as NO₂⁻ or VO₄³⁻, hold them.", "Coordinates of k are in the reciprocal axes of the conventional cell."], "structure": {"cell": {"a": 5.113, "c": 8.162}, "sites": [["Ag", "2a", 0, 0, 0], ["Zn", "2b", 0, 0, 0.5], ["V", "2c", 0, 0.5, 0.25], ["O", "8g", 0.1582, 0.2746, 0.3704]], "relaxed_in": "r²SCAN", "starting_structure": "a calculated one from the Alexandria database"}, "values": {"band_gap_eV": 4.31, "gap_type": "indirect", "valence_top_at": "zone-boundary point k = (0.5, 0.5, 0)", "conduction_bottom_at": "zone-boundary point k = (0, 0, 1)", "least_direct_gap_eV": 4.44, "least_direct_gap_at": "near k = (0.1, 0.03, 1)", "numerical_error_eV": 0.25, "quasiparticle_weight_at_valence_top": 0.74, "quasiparticle_weight_at_conduction_bottom": 0.73, "gap_between_the_same_states_in_r²SCAN_eV": 2.49, "gap_between_the_same_states_with_bare_exchange_eV": 15.3, "band_gap_with_spin_orbit_eV": 4.25, "valence_top_with_spin_orbit_at": "zone-boundary point k = (0.5, 0.5, 0.5)", "least_direct_gap_with_spin_orbit_eV": 4.36}, "ground_state": {"method": "r²SCAN", "program": "dft", "energy_above_hull_meV_per_atom": 19, "band_gap_eV": 2.49, "magnetic_order": "none"}, "notes_on_the_results": {"notes": ["On 64 k-points, with the screening and the empty bands cut off at 100 eV, G₀W₀'s gap is an unconverged 4.48 eV between the two states that form the edges with the basis correction, but before the bands mix. Extrapolating the mesh, from 32 and 64 points, changes that by 0.00 eV. The DFT code's own correction for the incomplete basis, taken from two further runs on that finer mesh, one without it and one with it and with the program's own choice of bands and screening cutoff, changes it by −0.12 eV. The self-energy's off-diagonal terms, which let the bands mix, are from one more run on that mesh, and change the gap by −0.05 eV. The numerical error is about ±0.25 eV, mostly from the basis. The basis's share of that error isn't measured for this crystal, but is taken as 40% of the correction, and at least 0.25 eV. That of the mixing isn't estimated, and is left out.", "Where r²SCAN mixes Zn's filled 3d levels into the valence top, the off-diagonal terms can undo part of that and raise the top, though no second code has checked by how much.", "The weights Z, the gaps between the same states and any remark on the bands' order are for the states before they mix.", "The compact d levels of Ag, V and Zn converge very slowly with the basis in GW, so where they form a band edge, the gap rests on the DFT code's correction for that basis, and may be off by a few tenths of an eV. Its accuracy isn't established for V and Zn, where the error may be larger.", "The quasiparticle equation is linearised, but for the off-diagonal terms' effect, which is the difference between its roots with and without them. The weights Z are from the runs without the basis correction.", "The DFT code gives the quasiparticle levels and their correction for the basis, and our own scripts extrapolate them in k-points and interpolate them onto a denser mesh of k-points."]}, "run_times": {"this_property": ["G₀W₀@r²SCAN quasiparticle energies with their ground state, 2 runs (7 atoms, 276 bands, 100 eV screening cutoff): 18 s (32 k-points) and 39 s (4×4×4 k-mesh) on 4 vCPUs (Intel Xeon).", "G₀W₀@r²SCAN quasiparticle energies without the basis correction, with their ground state (7 atoms, 4×4×4 k-mesh, 276 bands, 100 eV screening cutoff): 51 s on 4 vCPUs (Intel Xeon).", "G₀W₀@r²SCAN quasiparticle energies with the basis correction, with their ground state (7 atoms, 4×4×4 k-mesh, 196 bands, 101 eV screening cutoff): 90 s on 4 vCPUs (Intel Xeon).", "G₀W₀@r²SCAN quasiparticle energies with the basis correction and off-diagonal terms, with their ground state (7 atoms, 4×4×4 k-mesh, 196 bands, 101 eV screening cutoff): 68 s on 4 vCPUs (Intel Xeon).", "r²SCAN+SOC single point with band energies (7 atoms, 5×5×5 k-mesh, with a search for the band edges over many further k-points): 10 s on 16 vCPUs (Intel Xeon).", "r²SCAN single point with band energies (7 atoms, 5×5×5 k-mesh, bands at 1 k-point): 5 s on 4 vCPUs (Intel Xeon).", "Together these used 21 vCPU-minutes."]}}